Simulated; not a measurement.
{"formula": "NiAu5Ga4", "space_group": "C2/m", "property": "optical response and colour of a metal", "method": {"name": "r²SCAN", "program": "dft", "known_error": "In our tests on 21 metals, its reflectance near 633 nm missed the measured one by 4 percentage points in the median, but by 19 to 28 in copper, TiN and AuAl₂, and in an earlier test by 38 in VN."}, "notes": ["The spectrum is that of independent particles, without local fields or spin–orbit coupling. The free electrons' damping isn't calculated, but taken as 0.1 eV. The transitions between bands are smeared by 0.1 eV, and their lifetimes, which would smooth peaks and dips, are left out.", "A reflectance is a flat surface's at normal incidence, and the colour is that of its mirror reflection in daylight. They and ε are means over polarisations. The film is free-standing and has that mean ε, and the sunlight is AM1.5G. The sphere is far smaller than the wavelength, and a value for a range is a mean over photon energy.", "r²SCAN puts the filled d bands of Au too high, so any transitions from them begin too low, in a true metal by some tenths of an eV.", "The lowest plasmon is taken as the first energy at which ε₁ rises through zero with an ε₂ under 2, or under 5 if that zero is sharp. The strongest peak of energy loss can lie far higher. Over 8 eV ε₁ often grazes zero, so the plasmon can be many eV wide, and another zero could have counted. Its energy hasn't been tested against measurement."], "values": {"unscreened_plasma_energy_of_free_electrons_eV": 5.35, "least_unscreened_plasma_energy_over_polarisations_eV": 4.85, "polarisation_of_plasmon_and_onset": "in the direction in which the crystal conducts best", "lowest_plasmon_eV": 10.59, "interband_onset_eV": null, "reflectance_percent": {"450 nm": 60, "550 nm": 63, "633 nm": 67, "650 nm": 68}, "permittivity_at_633_nm": {"ε1": -12, "ε2": 19}, "interband_ε2": {"0.5 eV": 101, "0.75 eV": 69, "1 eV": 44, "1.25 eV": 35, "1.5 eV": 29, "2 eV": 19, "3 eV": 13, "5 eV": 5.5}, "plasmonic_quality_−ε1/ε2_at_633_nm": 0.6, "colour_CIELAB": {"L*": 83, "a*": 2, "b*": 3, "C*": 4}, "sunlight_absorbed_by_an_opaque_piece_percent": 30, "daylight_through_a_10_nm_film_percent": 23, "width_of_hyperbolic_range_eV": 0.0, "absorption_of_a_small_sphere_in_water_um2_per_um3": {"400 to 700 nm": 15, "700 to 1350 nm": 3.6}, "mean_interband_ε2_from_800_to_2500_nm": 52}, "structure": {"cell": {"a": 18.398, "b": 3.538, "c": 5.45, "beta": 100.67}, "sites": [["Ni", "2a", 0, 0, 0], ["Au", "2c", 0, 0, 0.5], ["Au", "4i", 0.2924, 0, 0.8749], ["Au", "4i", 0.3221, 0, 0.3946], ["Ga", "4i", 0.1177, 0, 0.2764], ["Ga", "4i", 0.4313, 0, 0.155]], "relaxed_in": "r²SCAN", "starting_structure": "a calculated one from the Alexandria database"}, "ground_state": {"method": "r²SCAN", "program": "dft", "energy_above_hull_meV_per_atom": 30, "magnetic_order": "none"}, "notes_on_the_results": {"notes": ["The free electrons' plasma energy is 5.35 eV (5.9 along b, 5.2 at 37° from c and 4.9 at 26° from a). The plasmon is given for light polarised in the direction in which the crystal conducts best. With the transitions between bands, the lowest plasmon lies at 10.59 eV, where that polarisation's ε₁ rises through zero and ε₂, with the free electrons' part, is 1.8.", "For light polarised in the direction in which the crystal conducts best, the ε₂ of the transitions between bands is already over 1 at 0.3 eV, the lowest energy that is looked at, so no onset is given. A clear window, in which it stays under 1 just above the plasmon, is looked for only where the plasmon lies under 5 eV.", "At 633 nm, by axis, ε is −16 + 19i at 29° from a, −12 + 23i along b and −7.4 + 16i at 19° from c. Depending on the polarisation, the reflectance runs from 61 to 72%, a contrast of 11 points.", "The absorption of a small sphere of it in water has no strong, clear peak between 0.5 and 5 eV, but rises to 96 μm² per μm³ by 5 eV. The sphere's plasmon needs ε₁ near −3.5 and a small ε₂."]}, "run_times": {"this_property": ["r²SCAN single point with independent-particle optics (10 atoms, 336 k-points, 168-point k-mesh for the optics, 142 bands, k·p interpolation between the k-points): 2.5 min on 4 vCPUs (AMD EPYC)."]}}